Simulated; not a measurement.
{"step": "CH2NH2* → CH2* + NH2*", "face": "TaSi₂(10-12)", "about": "Part of a network of reactions for the thermal atomic layer deposition of TaSi2 on itself. The slab was cut from the crystal at rev-vdW-DF2's lattice (a = 4.800, c = 6.586 Å), and is 7.6 Å thick, with its lowest 52% of atoms held and Si outermost. In rev-vdW-DF2 it had the lowest surface energy of 24 endings of 6 low-index faces that aren't polar, each in its smallest cell, at chemical potentials midway between those of the film's equilibria with its two neighbouring solids. In rev-vdW-DF2's tests of this slab with Cl, CO and an adatom, a finer k-mesh than the energies' moved an energy of adsorption by up to 0.009 eV (0.6%), a wider cell (where the site was the same) by 0.01 eV (0.7%), and more held layers by 0.06 eV (3.8%), where the percentages are of those energies' mean size.", "method": "Plane-wave PAW DFT in our DFT code. rev-vdW-DF2 made the structures and vibrations, from starts that learned potentials proposed, and r²SCAN+rVV10, optB88-vdW and RPBE are single points on those structures. optB88-vdW is close kin to rev-vdW-DF2, so their agreement shows little, and RPBE has no dispersion, so it binds large fragments too weakly. A star marks what is adsorbed. Each fragment is alone in its cell on a clean face, where a film that grows is crowded and rough. Energies are electronic, with no zero-point energy unless they say so. The slab is Ta27Si60, with its lowest 45 atoms held, in a cell of 1.53 nm² by 22.5 Å, with a dipole correction. Its k-mesh is 2×2 shifted for structures and 3×3 shifted for energies, which are extrapolated from a Gaussian smearing of 0.2 eV. Each energy had a search for lower electronic states. rev-vdW-DF2's also tested for a magnet, and the other methods have spin only where it found one. Wavenumbers are with the slab held still, so by the reduced mass the stretch of a bond to one of its atoms is too low, by up to about half where that atom is much the lighter. Reactants and products are each at their lowest found, and apart, from runs that aren't among those timed here. Atoms count as bonded within 1.22 times the sum of their covalent radii plus 0.1 Å, and hollows of different stacking aren't told apart.", "search": "The learned potential PET-MAD began 18 scans and 40 guesses with the bonds half made, and refined the lowest, which it also tried at 24 other places. Another learned potential climbed from 32 copies of the lowest tops. DFT tried 4 of the lowest paths, and a lower one may exist. Moves between sites and conformers are taken to be faster than the step. One calculator jumped between all these structures, which is the likely cause of any warning on its trajectory's energy.", "known_errors": ["Against 15 barriers of small molecules on Ru, Rh, Ir and NiAl, derived from measurements (three are those of functionals that match molecular beams, one of them RPBE), the mean absolute error was 0.41 eV (46% of the mean size) in rev-vdW-DF2, 0.50 (55%) in r²SCAN+rVV10, 0.35 (39%) in optB88-vdW and 0.16 (18%) in RPBE. On average rev-vdW-DF2 put the 7 from the gas 0.56 eV (77%) too low, the 5 splittings on the surface 0.29 eV (31%) too low and the 3 recombinations 0.28 eV (22%) too high. In rev-vdW-DF2, 29 differences between them of over 0.2 eV (0.87 on average) were 58% off, and 86% had the right sign. So rev-vdW-DF2 missed our pass mark (0.2 eV and 25%, with differences under 50% off and 85% right in sign). RPBE met it. Trends between faces are barely tested. No measured case had a halogen, a precursor or a large ligand, or was on Mo or a silicide.", "A random 162 steps were searched again on PET-MAD alone, about three times as hard and from another seed. In rev-vdW-DF2 its top was over 0.1 eV lower (about 14% of a typical barrier) in 24, and that much higher in 11. Only 10 of the lower ones were converged saddles that lead to the products, and those were at most 0.5 eV lower.", "As a test of the program alone, VASP made r²SCAN+rVV10 single points on the same structures for 1099 steps of smaller fragments without spin. Its barriers differed from our DFT code's by a mean 0.004 eV (0.6% of their mean size), and by at most 0.03."], "outcome": "The top is a saddle that was converged on DFT's forces, with a negative curvature along its mode. DFT relaxations from its two sides gave the structures before and after it. Those could stop at 0.05 eV/Å, so either may be a shelf and no true minimum.", "top_above_the_reactants_eV": {"rev-vdW-DF2": 1.29, "r²SCAN+rVV10": 1.32, "optB88-vdW": 1.29, "RPBE": 1.16, "range": "0.16 eV, 13% of their mean size (0.03 eV without RPBE)"}, "reaction_energy_eV": {"rev-vdW-DF2": -0.76, "r²SCAN+rVV10": -0.86, "optB88-vdW": -0.77, "RPBE": -0.65, "range": "0.21 eV, 28% of their mean size (0.10 eV without RPBE)", "signs": "agree"}, "rates": {"about": "By transition-state theory, at kT/h over the highest in free energy of the top and the two sides, with no tunnelling, diffusion or count of equivalent paths. Where two fragments meet, a constant is per site, and is to be multiplied by both coverages. The adsorbate's atoms vibrate harmonically on a rigid slab, with imaginary modes and those under 50 cm⁻¹ raised to that, which understates the entropy of what is loosely bound.", "°C": [200, 300, 400], "forward": {"rev-vdW-DF2_zero_point_change_to_the_top_eV": -0.14, "rev-vdW-DF2_prefactor_over_the_top_at_300_°C_per_s": "2.2e+13", "log10_rate_constant_per_s": {"rev-vdW-DF2": [1.0, 3.2, 4.8], "r²SCAN+rVV10": [0.6, 2.9, 4.6], "optB88-vdW": [0.9, 3.2, 4.8], "RPBE": [2.3, 4.3, 5.8], "range": [1.7, 1.4, 1.2], "range_without_RPBE": [0.4, 0.3, 0.2]}}, "backward": {"rev-vdW-DF2_zero_point_change_to_the_top_eV": -0.01, "rev-vdW-DF2_prefactor_over_the_top_at_300_°C_per_s": "2.3e+13", "log10_rate_constant_per_s": {"rev-vdW-DF2": [-8.5, -4.6, -1.9], "r²SCAN+rVV10": [-9.9, -5.8, -2.9], "optB88-vdW": [-8.7, -4.8, -2.0], "RPBE": [-6.0, -2.5, -0.1], "range": [3.9, 3.3, 2.8], "range_without_RPBE": [1.4, 1.2, 1.0]}}}, "in_rev-vdW-DF2": {"apart": {"CH2NH2*": "C to 1 Si; N to 1 Ta", "CH2*": "C to 1 Si and 2 Ta; H to 1 Ta", "NH2*": "N to 1 Si and 1 Ta"}, "along_the_path": {"before": {"eV_against_the_top_on_the_structures_mesh": -0.57, "parting_C1–N4_Å": 1.53, "bonded": "C to 1 Ta; N to 1 Si"}, "top": {"eV_against_the_top_on_the_structures_mesh": 0.0, "parting_C1–N4_Å": 2.08, "bonded": "C to 1 Ta; N to 1 Si"}, "after": {"eV_against_the_top_on_the_structures_mesh": -0.8, "parting_C1–N4_Å": 3.29, "bonded": "C to 1 Si and 1 Ta; N to 1 Si"}}, "at_the_top": {"bonds_to_the_slab_Å": {"C1–Ta(s)": [2.2], "N4–Si(s)": [1.8]}, "own_bonds_Å": {"C1–H2": 1.1, "C1–H3": 1.1, "N4–H5": 1.02, "N4–H6": 1.02}, "bader_charge_e": -0.87, "bader_charges_e": {"C1": -0.41, "H2": 0.04, "H3": 0.05, "N4": -1.32, "H5": 0.39, "H6": 0.39}, "work_function_eV": {"clean": 4.94, "with_it": 4.34}, "d_band_centre_of_the_bonded_atoms_when_clean_eV": 0.62, "largest_move_of_a_slab_atom_Å": 0.27, "wavenumbers_cm-1": "385i 112 154 203 442 489 562 594 667 765 873 1024 1316 1492 2964 3042 3362 3470", "structure_Å": "C1 0.00 0.00 1.21; H2 1.02 0.34 1.42; H3 -0.63 0.12 2.11; N4 0.52 -1.94 1.75; H5 -0.29 -2.28 2.29; H6 1.39 -2.13 2.26; Ta(s) -1.05 -0.03 -0.72; Si(s) 0.43 -2.13 -0.03"}}, "doubts": ["Some of these results are doubtful; see the notes after them."], "notes_on_the_results": {"doubts": ["CH2* moves an atom of the slab by 0.92 Å, so it doesn't simply lie on the face as that was cut."]}, "run_times": ["a search for a fragment's poses with the learned potential PET-MAD (93 atoms): 260 s on 16 vCPUs (Intel Xeon).", "a search for a step's saddles with the learned potential PET-MAD (93 atoms): 1,300 s on 16 vCPUs (Intel Xeon).", "rev-vdW-DF2 search for a saddle and its ends in our DFT code, with the learned potential PET-MAD choosing the steps, 2 runs (93 atoms): 846 to 1,433 s each on 16 vCPUs (Intel Xeon).", "rev-vdW-DF2 relaxation of a slab in our DFT code (87 atoms): 36 s on 16 vCPUs (AMD EPYC).", "rev-vdW-DF2 single point on a slab in our DFT code, with a search for lower electronic states, 3 runs (87 to 93 atoms): 24 to 294 s each on 16 vCPUs (AMD EPYC).", "r²SCAN+rVV10 single point on a slab in our DFT code, with a search for lower electronic states, 2 runs (87 to 93 atoms): 109 to 253 s each on 16 vCPUs (AMD EPYC, Intel Xeon).", "optB88-vdW single point on a slab in our DFT code, with a search for lower electronic states, 2 runs (87 to 93 atoms): 45 to 101 s each on 16 vCPUs (AMD EPYC, Intel Xeon).", "RPBE single point on a slab in our DFT code, with a search for lower electronic states, 2 runs (87 to 93 atoms): 39 to 47 s each on 16 vCPUs (AMD EPYC).", "searches for saddles and their ends with a learned potential, and not DFT (93 atoms): 5 s on one shared H100.", "rev-vdW-DF2 force constants of an adsorbate by finite differences in our DFT code (93 atoms): 688 s on 16 vCPUs (AMD EPYC)."]}